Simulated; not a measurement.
{"formula": "Bi2Ge3Te6", "space_group": "R-3m", "property": "phonon spectrum", "method": {"name": "harmonic phonons by finite displacements in r²SCAN+rVV10", "program": "Our DFT code for the forces and phonopy 4.13 for the interpolation, with our own scripts for the force constants and sums", "known_error": "In our tests of r²SCAN, 11 of 136 crystals with a measured structure had an imaginary mode, and in 7 crystals whose lowest mode was at 20i to 73i cm⁻¹, VASP's lay within 9 cm⁻¹ of it."}, "notes": ["The force constants are from frozen waves at 4 distinct wavevectors, on a superlattice that is at least 8 Å across.", "The LO–TO splitting is from Born charges and ε∞ found by perturbation theory in our DFT code with r²SCAN.", "The zone's boundary is listed only where a wave doubles the cell.", "The dispersion's lines are in the reciprocal axes of the conventional cell, and run from Γ up to the wave that doubles the primitive cell. A point with * is interpolated, which is least sure for the lowest branches, and can make a real mode imaginary. At ζ = 0 the longitudinal modes have their shift for that direction. On a superlattice under 10 Å across, a low mode with * can be off by half or more, as one was in our test of HfVGe.", "A negative frequency is an imaginary one.", "Wavevectors q are in the reciprocal axes of the conventional cell.", "The vibrations are calculated without spin–orbit coupling, which can shift them with such heavy atoms.", "The remaining notes are on the crystal's structure and ground state.", "The ground state's two gaps alone don't show whether spin–orbit coupling has inverted the bands.", "Without spin–orbit coupling, the gap in r²SCAN+rVV10 of a compound of Pb, Bi or Po can be far wider than the real one, as it is in PbTe and Bi₂Te₃.", "With spin–orbit coupling a gap in r²SCAN+rVV10 is usually too narrow, unless the bands are inverted, so it needn't be nearer the real one than the gap without."], "caution": "Some of these results are doubtful; see the notes after them.", "structure": {"cell": {"a": 4.282, "c": 62.696}, "sites": [["Bi", "6c", 0, 0, 0.4475], ["Ge", "3a", 0, 0, 0], ["Ge", "6c", 0, 0, 0.2795], ["Te", "6c", 0, 0, 0.0803], ["Te", "6c", 0, 0, 0.191], ["Te", "6c", 0, 0, 0.3602]], "relaxed_in": "r²SCAN+rVV10", "starting_structure": "a guess, made by putting other elements into another crystal's structure, and relaxing or resizing it with learned potentials"}, "values": {"has_imaginary_modes": true, "most_imaginary_frequency_cm-1": -72, "most_imaginary_at": "Γ", "highest_frequency_cm-1": 160, "optical_frequencies_at_gamma_cm-1": [-72, -72, 22, 22, 35, 39, 39, 54, 60, 60, 80, 80, 83, 83, 86, 98, 98, 98, 107, 107, 111, 111, 113, 113, 116, 119, 151, 152, 158, 160], "frequencies_at_zone_boundary_cm-1": {"q = (0, 0, 3/2)": [-67, -67, 12, 12, 16, 19, 19, 27, 40, 40, 59, 59, 59, 75, 75, 83, 83, 85, 102, 102, 107, 107, 108, 109, 109, 114, 114, 119, 143, 152, 152, 158, 160], "q = (0, 1/2, 1)": [-37, -6, 36, 39, 43, 47, 54, 58, 66, 68, 69, 71, 72, 75, 86, 87, 87, 90, 90, 93, 98, 100, 102, 104, 106, 109, 111, 113, 114, 117, 131, 142, 156], "q = (1/2, 0, 1/2)": [-37, -6, 38, 40, 41, 44, 55, 58, 68, 68, 69, 71, 72, 76, 85, 86, 87, 89, 90, 90, 98, 102, 105, 105, 107, 108, 109, 113, 115, 119, 130, 142, 156]}, "dispersion_cm-1": {"(ζ, 0, 0)": {"ζ = 0": [-72, 0, 0, 0, 22, 22, 35, 37, 39, 54, 60, 60, 80, 80, 83, 83, 86, 94, 99, 99, 107, 107, 111, 111, 113, 113, 116, 119, 132, 151, 152, 158, 160], "ζ = 3/4*": [36, 37, 39, 40, 44, 57, 58, 62, 64, 66, 71, 72, 76, 78, 84, 85, 91, 92, 95, 97, 99, 100, 102, 103, 104, 111, 113, 120, 125, 133, 135, 144, 159], "ζ = 3/2": [-37, -6, 36, 39, 43, 47, 54, 58, 66, 68, 69, 71, 72, 75, 86, 87, 87, 90, 90, 93, 98, 100, 102, 104, 106, 109, 111, 113, 114, 117, 131, 142, 156]}, "(ζ, ζ, 0)": {"ζ = 0": [-72, 0, 0, 0, 22, 22, 35, 37, 39, 54, 60, 60, 80, 80, 83, 83, 86, 94, 99, 99, 107, 107, 111, 111, 113, 113, 116, 119, 132, 151, 152, 158, 160], "ζ = 1/3*": [39, 40, 50, 50, 62, 63, 63, 66, 70, 73, 73, 83, 85, 87, 87, 91, 91, 93, 93, 95, 95, 99, 101, 102, 103, 105, 105, 106, 108, 108, 110, 121, 121], "ζ = 1/2": [-37, -6, 36, 39, 43, 47, 54, 58, 66, 68, 69, 71, 72, 75, 86, 87, 87, 90, 90, 93, 98, 100, 102, 104, 106, 109, 111, 113, 114, 117, 131, 142, 156]}, "(0, 0, ζ)": {"ζ = 0": [-72, -72, 0, 0, 0, 22, 22, 35, 39, 39, 56, 60, 60, 80, 80, 83, 83, 86, 99, 99, 107, 107, 108, 111, 111, 113, 113, 119, 143, 151, 152, 158, 160], "ζ = 3/4*": [-70, -70, 8, 8, 10, 21, 21, 32, 39, 39, 57, 60, 60, 77, 77, 83, 83, 85, 100, 100, 107, 107, 108, 110, 110, 113, 113, 119, 143, 151, 152, 158, 160], "ζ = 3/2": [-67, -67, 12, 12, 16, 19, 19, 27, 40, 40, 59, 59, 59, 75, 75, 83, 83, 85, 102, 102, 107, 107, 108, 109, 109, 114, 114, 119, 143, 152, 152, 158, 160]}}, "density_of_states": {"bin_width_cm-1": 10, "percent_of_modes": [0, 0, 1, 7, 6, 6, 10, 9, 12, 14, 15, 7, 4, 4, 2, 2, 0], "percent_imaginary": 0.8}, "mean_frequency_cm-1": null, "zero_point_energy_meV_per_atom": null, "vibrational_entropy_J_per_K_mol_atoms": null, "isochoric_heat_capacity_J_per_K_mol_atoms": null}, "ground_state": {"method": "r²SCAN+rVV10", "program": "our DFT code", "energy_above_hull_meV_per_atom": 43, "magnetic_order": "none"}, "notes_on_the_results": {"notes": ["There are imaginary modes at 4 of the 4 wavevectors that were calculated. The lowest calculated mode is 72i cm⁻¹ at Γ. It has 64% of its kinetic energy on Ge and 33% on Te, and moves the atoms mostly perpendicular to c. Ge moves furthest. So the crystal would distort at 0 K, unless zero-point motion prevents it. Heat can make such a structure stable, which harmonic phonons can't show.", "The optical frequencies at Γ are without the shift of the longitudinal modes, which takes none above the highest.", "The sums over the modes don't count as values, since they need every mode to be real. With every imaginary mode, which is 0.8% of all, taken as a real one of the same size, the sums over the zone give a mean frequency of 86 cm⁻¹, a zero-point energy of 16.0 meV per atom, and at 298 K an entropy of 48.9 and a heat capacity of 24.5 J/(K·mol of atoms)."]}, "run_times": {"this_property": ["Our DFT code, r²SCAN+rVV10 single point (11 atoms, 200 k-points): 25 s on 4 vCPUs (AMD EPYC).", "Our DFT code, r²SCAN+rVV10 single point, 42 runs: from 21 s (11 atoms, 200 k-points) to 2.2 min (22 atoms, 100 k-points) on 16 vCPUs (AMD EPYC), summing to 42 min.", "Our DFT code, r²SCAN DFPT permittivity and Born charges with their ground state (11 atoms, 169 k-points, 361-point k-mesh for the density and further k-points of its own for the field's response): 2.1 min on 16 vCPUs (AMD EPYC).", "phonopy, phonon spectrum and thermal properties from given force constants (11 atoms): 3 s on 4 vCPUs (AMD EPYC).", "phonopy, phonon density of states from given force constants (11 atoms): 2 s on 4 vCPUs (AMD EPYC).", "phonopy, phonon dispersion from given force constants (11 atoms): 2 s on 4 vCPUs (AMD EPYC).", "Together these used 12 vCPU-hours."]}}